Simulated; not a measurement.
{"formula": "C10H12La2O16", "space_group": "P2_1/c", "property": "refractive index and optical absorption", "method": {"name": "r²SCAN+rVV10 by independent particles, moved to HSE06's gap, without excitons, local fields, phonons or spin–orbit coupling", "program": "dft", "known_error": "In our tests on 54 crystals with direct gaps over 1.2 eV, it missed the refractive index measured below the gap by 3% on average, while Abbe numbers were about a quarter too high, and absorption near the edge was often only half the measured."}, "notes": ["Coordinates of k are in the reciprocal axes of the conventional cell.", "The remaining notes are on the crystal's structure and ground state.", "The gap in r²SCAN+rVV10 is typically 20 to 30% too narrow, by our tests."], "structure": {"cell": {"a": 6.924, "b": 17.333, "c": 6.827, "beta": 104.97}, "sites": [["La", "4e", 0.2351, 0.0817, 0.4212], ["H", "4e", -0.0012, 0.1904, 0.8073], ["H", "4e", 0.0622, 0.6998, 0.4581], ["H", "4e", 0.2951, 0.7168, 0.0109], ["H", "4e", 0.3613, 0.0982, 0.9194], ["H", "4e", 0.332, 0.6794, 0.2581], ["H", "4e", 0.4795, 0.5499, 0.6558], ["C", "4e", 0.0237, 0.2258, 0.9455], ["C", "4e", 0.0963, 0.5221, 0.4962], ["C", "4e", 0.2449, 0.2232, 0.0528], ["C", "4e", 0.2342, 0.5966, 0.0219], ["C", "4e", 0.2334, 0.6772, 0.1048], ["O", "4e", 0.0328, 0.6964, 0.1002], ["O", "4e", 0.0703, 0.5649, 0.9361], ["O", "4e", 0.083, 0.5703, 0.3577], ["O", "4e", 0.2519, 0.506, 0.6318], ["O", "4e", 0.309, 0.1588, 0.1301], ["O", "4e", 0.3471, 0.2173, 0.555], ["O", "4e", 0.3862, 0.0731, 0.8007], ["O", "4e", 0.3986, 0.5628, 0.0399]], "relaxed_in": "r²SCAN+rVV10", "starting_structure": "a measured one from the Crystallography Open Database"}, "values": {"refractive_index_at_long_wavelengths": 1.65, "electronic_permittivity": 2.73, "refractive_index_at_589_nm": 1.67, "refractive_index_at_589_nm_by_polarisation": {"at 16° from c": 1.59, "along b": 1.69, "at 31° from a": 1.72}, "birefringence_at_long_wavelengths": 0.118, "birefringence_at_589_nm": 0.124, "abbe_number": 55, "onset_of_direct_absorption_at_1_per_μm_eV": 5.88, "onset_above_band_gap_eV": 0.35, "onset_of_direct_absorption_at_10_per_μm_eV": 6.48, "direct_absorption_at_589_nm_per_μm": 0, "efficiency_of_an_ideal_solar_cell_0.5_μm_thick_by_direct_absorption_percent": 0.0}, "ground_state": {"method": "r²SCAN+rVV10", "program": "dft", "energy_above_hull_meV_per_atom": 126, "magnetic_order": "none"}, "notes_on_the_results": {"notes": ["Every transition is moved up by 1.36 eV, which makes the least direct gap 5.55 eV, as in HSE06. That is also its band gap, to within 0.02 eV.", "The transition across r²SCAN+rVV10's least direct gap, at the zone-boundary point k = (0.5, 0, 0), is forbidden or nearly so: its Kane energy 2|p|²/m is under 0.01 eV. The first transition at that point whose mean Kane energy is 1 eV or more lies 1.66 eV higher.", "Direct absorption that is under 1 per μm, but can still matter in a thick piece, begins at the least direct gap of 5.55 eV.", "Some polarisation reaches 1 per μm at 5.60 eV, and at 6.42 eV all of them do, a spread of 0.82 eV. The first polarisation lies at 45° from a and the last at 25° from a, 70° apart. In between, the strongest absorption falls back to 0.79 per μm, at 5.68 eV.", "Up to 13 eV, the mean ε₂, smoothed by 0.1 eV, has peaks of 2.1 at 7.6 eV, 2.1 at 8.3 eV and 2.8 at 10.5 eV.", "Local fields, which are strong in a molecule or a molecular ion, would lower the index most along its bonds, and can halve the birefringence, though they hardly changed a carbonate's. r²SCAN+rVV10 misplaces the f levels of La, so the transitions from or to them are unreliable.", "The onsets share the error of HSE06's gap. In our tests on crystals other than halides to which it gave 4 to 6 eV, HSE06 missed 14 measured band gaps by 0.4 eV on average, nearly always too narrow, and 28 edges of absorption by as much, either way."]}, "run_times": {"this_property": ["HSE06 single point with band energies (80 atoms, 10 k-points, bands at 6 k-points): 42 s on 32 vCPUs (AMD EPYC).", "r²SCAN+rVV10 single point with independent-particle optics (80 atoms, 24 k-points, 12-point k-mesh for the optics, 410 bands, k·p interpolation between the k-points): 73 s on 16 vCPUs (AMD EPYC).", "r²SCAN+rVV10 single point with independent-particle optics (80 atoms, 24 k-points, 1 k-point for the optics, 168 empty bands): 47 s on 16 vCPUs (AMD EPYC).", "Together these used 54 vCPU-minutes."]}}